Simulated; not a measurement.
{"material": "amorphous Al₀.₈B₀.₂O₁.₀₉N₀.₂₇ on GaN", "family": "amorphous insulators on GaN and silicon carbide", "design": {"channel": "GaN", "host": "Al", "guest": "B", "share": 0.2, "nitrogen": 0.2}, "what": "one periodic stack of amorphous Al₀.₈B₀.₂O₁.₀₉N₀.₂₇ and GaN(0001), with two interfaces", "formula": "Al48Ga120B12H18N138O72", "method": "Quenched from the melt with the learned potential PET-MAD, and partly relaxed in r²SCAN with the channel's inner planes held. The barriers use this stack's line-up, HSE06 edges for the channel, and dielectric-dependent PBE0 edges for the vibrating glass. The channel is two mirrored halves, whose backs are capped with hydrogen and face each other across a gap.", "check_against_measurements": {"summary": "Barriers for holes were compared with 18 photoemission values from three groups, mostly of simple oxides on GaN. A change of insulator within one group's values was 0.63 eV off, against 1.03 eV for predicting no change, but among the metal oxides alone it was hardly better than predicting no change. Barriers for electrons failed the same check (1.6 eV off, no better than no change), and oxynitrides, the interface's own dipole and the other properties are unchecked.", "properties": {"barrier for holes": {"bar": "missed, with an error in a change of 0.63 eV, where 0.5 was allowed and predicting no change gives 1.03", "least_change_taken_as_resolved": "0.65 eV"}}, "failed": {"barrier for electrons": "an error in a change of 1.63 eV, against a bar of 0.50 and 1.60 for predicting no change"}}, "known_limit": "Against 12 measured cases on GaN and SiC, ten of this method's conduction edges were within about 0.8 eV, as often high as low. MgO's was about 3 eV too low, and that of an oxide of Al and Ti 1.5 eV too high. So a change in the barrier for electrons between insulators was no better than predicting none.", "caveats": ["By our own rule, a cell is partly crystallised if its cations' strongest Bragg peak is over half a perfect crystal's. Glassy ones have 0.15 to 0.4 of it, and some lie between.", "The hybrid's gaps of these glasses can miss those of real films by about 2 eV either way. Silica's is 9.9 eV against a measured 8.9 (Afanas'ev and Stesmans, 2000), and MgO's barriers on GaN are 2.3 eV for holes and 0.1 for electrons, against a measured 1.2 and 2.8 (Supardan and colleagues, 2019)."], "against_photoemission": "This very pair wasn't compared. In the check's Al₂O₃ on GaN, the insulator's conduction edge over the channel's valence edge is 0.13 eV above the median of 3 series of measurements (whose values span 0.8 eV), and the barrier for holes is within 0.1 eV of the median of 2 series of measurements (whose values span 0.8 eV). Nitrogen moves the valence edge, and this design may miss by another amount.", "quench_ps": 13.8, "partly_crystallised": false, "strongest_bragg_peak_of_the_cations": 0.129, "barriers_ev": {"electrons": 2.296, "holes": 0.983}, "r2scan_gap_at_one_k_point_ev": 1.633, "largest_force_left_ev_angstrom": 0.107, "structure_from_learned_potential": {"lattice_angstrom": [[9.567, 5.524, 0.0], [-9.567, 5.524, 0.0], [0.0, 0.0, 46.388]], "sites_fractional": [["Ga", 0.9996, 0.499, 0.6036], ["Ga", 0.1677, 0.8328, 0.6018], ["Ga", 0.9975, 0.9952, 0.6042], ["Ga", 0.1624, 0.3289, 0.6077], ["Ga", 0.334, 0.6678, 0.6013], ["Ga", 0.3402, 0.1731, 0.6069], ["Ga", 0.5006, 0.5055, 0.6026], ["Ga", 0.6666, 0.8353, 0.6033], ["Ga", 0.5064, 0.0115, 0.6063], ["Ga", 0.6679, 0.3366, 0.6051], ["Ga", 0.8374, 0.6671, 0.6071], ["Ga", 0.8315, 0.163, 0.6049], ["N", 0.1671, 0.6654, 0.5892], ["N", 0.3354, 0.0048, 0.5921], ["N", 0.1679, 0.1648, 0.5933], ["N", 0.3289, 0.4955, 0.591], ["N", 0.5013, 0.8399, 0.5909], ["N", 0.5021, 0.3374, 0.5912], ["N", 0.6718, 0.6694, 0.5914], ["N", 0.8342, 0.9986, 0.5902], ["N", 0.6722, 0.1743, 0.5901], ["N", 0.8336, 0.5022, 0.5909], ["N", 0.9991, 0.8316, 0.5904], ["N", 0.0003, 0.3307, 0.591], ["Ga", 0.1661, 0.6659, 0.5478], ["Ga", 0.3345, 0.0015, 0.5493], ["Ga", 0.1672, 0.1668, 0.5499], ["Ga", 0.3317, 0.4981, 0.5486], ["Ga", 0.5007, 0.8354, 0.5487], ["Ga", 0.5005, 0.3332, 0.5489], ["Ga", 0.6686, 0.6673, 0.5489], ["Ga", 0.8337, 0.0004, 0.5485], ["Ga", 0.6679, 0.1681, 0.5488], ["Ga", 0.8331, 0.5004, 0.549], ["Ga", 0.9989, 0.8326, 0.5486], ["Ga", 0.0002, 0.3326, 0.5492], ["N", 0.0, 0.5, 0.5351], ["N", 0.1667, 0.8333, 0.5351], ["N", 0.0, 0.0, 0.5351], ["N", 0.1667, 0.3333, 0.5351], ["N", 0.3333, 0.6667, 0.5351], ["N", 0.3333, 0.1667, 0.5351], ["N", 0.5, 0.5, 0.5351], ["N", 0.6667, 0.8333, 0.5351], ["N", 0.5, 0.0, 0.5351], ["N", 0.6667, 0.3333, 0.5351], ["N", 0.8333, 0.6667, 0.5351], ["N", 0.8333, 0.1667, 0.5351], ["Ga", 0.0, 0.5, 0.4929], ["Ga", 0.1667, 0.8333, 0.4929], ["Ga", 0.0, 0.0, 0.4929], ["Ga", 0.1667, 0.3333, 0.4929], ["Ga", 0.3333, 0.6667, 0.4929], ["Ga", 0.3333, 0.1667, 0.4929], ["Ga", 0.5, 0.5, 0.4929], ["Ga", 0.6667, 0.8333, 0.4929], ["Ga", 0.5, 0.0, 0.4929], ["Ga", 0.6667, 0.3333, 0.4929], ["Ga", 0.8333, 0.6667, 0.4929], ["Ga", 0.8333, 0.1667, 0.4929], ["N", 0.1667, 0.6667, 0.4791], ["N", 0.3333, 1.0, 0.4791], ["N", 0.1667, 0.1667, 0.4791], ["N", 0.3333, 0.5, 0.4791], ["N", 0.5, 0.8333, 0.4791], ["N", 0.5, 0.3333, 0.4791], ["N", 0.6667, 0.6667, 0.4791], ["N", 0.8333, 1.0, 0.4791], ["N", 0.6667, 0.1667, 0.4791], ["N", 0.8333, 0.5, 0.4791], ["N", 0.0, 0.8333, 0.4791], ["N", 1.0, 0.3333, 0.4791], ["Ga", 0.1667, 0.6667, 0.4369], ["Ga", 0.3333, 1.0, 0.4369], ["Ga", 0.1667, 0.1667, 0.4369], ["Ga", 0.3333, 0.5, 0.4369], ["Ga", 0.5, 0.8333, 0.4369], ["Ga", 0.5, 0.3333, 0.4369], ["Ga", 0.6667, 0.6667, 0.4369], ["Ga", 0.8333, 1.0, 0.4369], ["Ga", 0.6667, 0.1667, 0.4369], ["Ga", 0.8333, 0.5, 0.4369], ["Ga", 0.0, 0.8333, 0.4369], ["Ga", 1.0, 0.3333, 0.4369], ["N", 0.0, 0.5, 0.4231], ["N", 0.1667, 0.8333, 0.4231], ["N", 0.0, 0.0, 0.4231], ["N", 0.1667, 0.3333, 0.4231], ["N", 0.3333, 0.6667, 0.4231], ["N", 0.3333, 0.1667, 0.4231], ["N", 0.5, 0.5, 0.4231], ["N", 0.6667, 0.8333, 0.4231], ["N", 0.5, 0.0, 0.4231], ["N", 0.6667, 0.3333, 0.4231], ["N", 0.8333, 0.6667, 0.4231], ["N", 0.8333, 0.1667, 0.4231], ["Ga", 0.0, 0.5, 0.3809], ["Ga", 0.1667, 0.8333, 0.3809], ["Ga", 0.0, 0.0, 0.3809], ["Ga", 0.1667, 0.3333, 0.3809], ["Ga", 0.3333, 0.6667, 0.3809], ["Ga", 0.3333, 0.1667, 0.3809], ["Ga", 0.5, 0.5, 0.3809], ["Ga", 0.6667, 0.8333, 0.3809], ["Ga", 0.5, 0.0, 0.3809], ["Ga", 0.6667, 0.3333, 0.3809], ["Ga", 0.8333, 0.6667, 0.3809], ["Ga", 0.8333, 0.1667, 0.3809], ["N", 0.1667, 0.6667, 0.3671], ["N", 0.3333, 1.0, 0.3671], ["N", 0.1667, 0.1667, 0.3671], ["N", 0.3333, 0.5, 0.3671], ["N", 0.5, 0.8333, 0.3671], ["N", 0.5, 0.3333, 0.3671], ["N", 0.6667, 0.6667, 0.3671], ["N", 0.8333, 1.0, 0.3671], ["N", 0.6667, 0.1667, 0.3671], ["N", 0.8333, 0.5, 0.3671], ["N", 0.0, 0.8333, 0.3671], ["N", 1.0, 0.3333, 0.3671], ["H", 0.3333, 1.0, 0.3451], ["H", 0.1667, 0.1667, 0.3451], ["H", 0.3333, 0.5, 0.3451], ["H", 0.5, 0.8333, 0.3451], ["H", 0.6667, 0.6667, 0.3451], ["H", 0.6667, 0.1667, 0.3451], ["H", 0.8333, 0.5, 0.3451], ["H", 0.0, 0.8333, 0.3451], ["H", 1.0, 0.3333, 0.3451], ["Ga", 0.006, 0.4964, 0.9989], ["Ga", 0.1625, 0.8277, 0.9996], ["Ga", 0.9934, 0.0031, 0.9947], ["Ga", 0.1787, 0.3394, 0.0005], ["Ga", 0.3396, 0.6682, 0.0014], ["Ga", 0.3231, 0.1585, 0.0008], ["Ga", 0.5057, 0.4971, 1.0], ["Ga", 0.666, 0.8318, 0.0025], ["Ga", 0.5021, 0.0005, 0.0031], ["Ga", 0.6658, 0.3353, 0.9985], ["Ga", 0.8377, 0.6757, 0.0], ["Ga", 0.8276, 0.1628, 0.9986], ["N", 0.1677, 0.6629, 0.014], ["N", 0.33, 0.9931, 0.014], ["N", 0.1591, 0.1647, 0.0139], ["N", 0.3422, 0.5039, 0.0149], ["N", 0.5015, 0.8339, 0.0158], ["N", 0.4963, 0.3272, 0.0133], ["N", 0.6689, 0.6649, 0.0145], ["N", 0.8315, 0.0005, 0.0137], ["N", 0.6679, 0.1722, 0.0143], ["N", 0.8388, 0.504, 0.0109], ["N", 0.0032, 0.8416, 0.0126], ["N", 0.0017, 0.3297, 0.012], ["Ga", 0.1668, 0.6662, 0.056], ["Ga", 0.3325, 0.9988, 0.0561], ["Ga", 0.1645, 0.1655, 0.0555], ["Ga", 0.3346, 0.5003, 0.0564], ["Ga", 0.5002, 0.8332, 0.0571], ["Ga", 0.4994, 0.3323, 0.0556], ["Ga", 0.6668, 0.6661, 0.0564], ["Ga", 0.8346, 0.0009, 0.0555], ["Ga", 0.6677, 0.168, 0.0561], ["Ga", 0.8343, 0.5005, 0.055], ["Ga", 0.001, 0.836, 0.0551], ["Ga", 0.0002, 0.3324, 0.0552], ["N", 0.0, 0.5, 0.0698], ["N", 0.1667, 0.8333, 0.0698], ["N", 0.0, 0.0, 0.0698], ["N", 0.1667, 0.3333, 0.0698], ["N", 0.3333, 0.6667, 0.0698], ["N", 0.3333, 0.1667, 0.0698], ["N", 0.5, 0.5, 0.0698], ["N", 0.6667, 0.8333, 0.0698], ["N", 0.5, 0.0, 0.0698], ["N", 0.6667, 0.3333, 0.0698], ["N", 0.8333, 0.6667, 0.0698], ["N", 0.8333, 0.1667, 0.0698], ["Ga", 0.0, 0.5, 0.112], ["Ga", 0.1667, 0.8333, 0.112], ["Ga", 0.0, 0.0, 0.112], ["Ga", 0.1667, 0.3333, 0.112], ["Ga", 0.3333, 0.6667, 0.112], ["Ga", 0.3333, 0.1667, 0.112], ["Ga", 0.5, 0.5, 0.112], ["Ga", 0.6667, 0.8333, 0.112], ["Ga", 0.5, 0.0, 0.112], ["Ga", 0.6667, 0.3333, 0.112], ["Ga", 0.8333, 0.6667, 0.112], ["Ga", 0.8333, 0.1667, 0.112], ["N", 0.1667, 0.6667, 0.1258], ["N", 0.3333, 1.0, 0.1258], ["N", 0.1667, 0.1667, 0.1258], ["N", 0.3333, 0.5, 0.1258], ["N", 0.5, 0.8333, 0.1258], ["N", 0.5, 0.3333, 0.1258], ["N", 0.6667, 0.6667, 0.1258], ["N", 0.8333, 1.0, 0.1258], ["N", 0.6667, 0.1667, 0.1258], ["N", 0.8333, 0.5, 0.1258], ["N", 0.0, 0.8333, 0.1258], ["N", 1.0, 0.3333, 0.1258], ["Ga", 0.1667, 0.6667, 0.168], ["Ga", 0.3333, 1.0, 0.168], ["Ga", 0.1667, 0.1667, 0.168], ["Ga", 0.3333, 0.5, 0.168], ["Ga", 0.5, 0.8333, 0.168], ["Ga", 0.5, 0.3333, 0.168], ["Ga", 0.6667, 0.6667, 0.168], ["Ga", 0.8333, 1.0, 0.168], ["Ga", 0.6667, 0.1667, 0.168], ["Ga", 0.8333, 0.5, 0.168], ["Ga", 0.0, 0.8333, 0.168], ["Ga", 1.0, 0.3333, 0.168], ["N", 0.0, 0.5, 0.1818], ["N", 0.1667, 0.8333, 0.1818], ["N", 0.0, 0.0, 0.1818], ["N", 0.1667, 0.3333, 0.1818], ["N", 0.3333, 0.6667, 0.1818], ["N", 0.3333, 0.1667, 0.1818], ["N", 0.5, 0.5, 0.1818], ["N", 0.6667, 0.8333, 0.1818], ["N", 0.5, 0.0, 0.1818], ["N", 0.6667, 0.3333, 0.1818], ["N", 0.8333, 0.6667, 0.1818], ["N", 0.8333, 0.1667, 0.1818], ["Ga", 0.0, 0.5, 0.224], ["Ga", 0.1667, 0.8333, 0.224], ["Ga", 0.0, 0.0, 0.224], ["Ga", 0.1667, 0.3333, 0.224], ["Ga", 0.3333, 0.6667, 0.224], ["Ga", 0.3333, 0.1667, 0.224], ["Ga", 0.5, 0.5, 0.224], ["Ga", 0.6667, 0.8333, 0.224], ["Ga", 0.5, 0.0, 0.224], ["Ga", 0.6667, 0.3333, 0.224], ["Ga", 0.8333, 0.6667, 0.224], ["Ga", 0.8333, 0.1667, 0.224], ["N", 0.1667, 0.6667, 0.2378], ["N", 0.3333, 1.0, 0.2378], ["N", 0.1667, 0.1667, 0.2378], ["N", 0.3333, 0.5, 0.2378], ["N", 0.5, 0.8333, 0.2378], ["N", 0.5, 0.3333, 0.2378], ["N", 0.6667, 0.6667, 0.2378], ["N", 0.8333, 1.0, 0.2378], ["N", 0.6667, 0.1667, 0.2378], ["N", 0.8333, 0.5, 0.2378], ["N", 0.0, 0.8333, 0.2378], ["N", 1.0, 0.3333, 0.2378], ["H", 0.3333, 1.0, 0.2597], ["H", 0.1667, 0.1667, 0.2597], ["H", 0.3333, 0.5, 0.2597], ["H", 0.5, 0.8333, 0.2597], ["H", 0.6667, 0.6667, 0.2597], ["H", 0.6667, 0.1667, 0.2597], ["H", 0.8333, 0.5, 0.2597], ["H", 0.0, 0.8333, 0.2597], ["H", 1.0, 0.3333, 0.2597], ["N", 0.7484, 0.3342, 0.8698], ["N", 0.2128, 0.7106, 0.6923], ["O", 0.4059, 0.5711, 0.9096], ["N", 0.6228, 0.2397, 0.7418], ["N", 0.4466, 0.1208, 0.9264], ["O", 0.8841, 0.7801, 0.8225], ["O", 0.1235, 0.3062, 0.6474], ["O", 0.7862, 0.1575, 0.9596], ["O", 0.1932, 0.3433, 0.8544], ["O", 0.6544, 0.8307, 0.6439], ["Al", 0.411, 0.1981, 0.8263], ["Al", 0.8758, 0.1071, 0.9327], ["O", 0.6093, 0.7423, 0.7487], ["B", 0.1086, 0.707, 0.8941], ["Al", 0.7587, 0.3344, 0.8288], ["B", 0.8765, 0.0236, 0.71], ["O", 0.5913, 0.321, 0.824], ["O", 0.6749, 0.3938, 0.6454], ["Al", 0.1731, 0.6625, 0.6555], ["Al", 0.02, 0.8349, 0.6608], ["Al", 0.3345, 0.7191, 0.8322], ["N", 0.9644, 0.0164, 0.9533], ["O", 0.9101, 0.8655, 0.7738], ["O", 0.1646, 0.1257, 0.7537], ["O", 0.8564, 0.5127, 0.8205], ["O", 0.6181, 0.0736, 0.868], ["O", 0.3061, 0.5868, 0.857], ["O", 0.3928, 0.8427, 0.8607], ["Al", 0.5764, 0.605, 0.8844], ["N", 0.6656, 0.579, 0.7888], ["O", 0.9752, 0.1029, 0.6897], ["Al", 0.5328, 0.8154, 0.7747], ["Al", 0.5853, 0.6092, 0.7156], ["B", 0.876, 0.6549, 0.711], ["B", 0.9747, 0.8317, 0.7992], ["Al", 0.1352, 0.2722, 0.6868], ["O", 0.6579, 0.3342, 0.9584], ["O", 0.7225, 0.1829, 0.9112], ["B", 0.6976, 0.1993, 0.8834], ["Al", 0.9755, 0.3293, 0.6592], ["N", 0.4236, 0.1833, 0.866], ["O", 0.9554, 0.9413, 0.6439], ["O", 0.8768, 0.0414, 0.738], ["O", 0.651, 0.8242, 0.9626], ["O", 0.0255, 0.6151, 0.8739], ["O", 0.3344, 0.6687, 0.6417], ["Al", 0.78, 0.8265, 0.9386], ["Al", 0.1087, 0.1172, 0.8179], ["O", 0.9923, 0.7791, 0.7004], ["O", 0.1884, 0.3723, 0.7755], ["Al", 0.5278, 0.3228, 0.7243], ["N", 0.5033, 0.9098, 0.7442], ["N", 0.4638, 0.3872, 0.7557], ["B", 0.5638, 0.4768, 0.774], ["B", 0.928, 0.0679, 0.8661], ["B", 0.0267, 0.3858, 0.9349], ["O", 0.1862, 0.9726, 0.6787], ["O", 0.3899, 0.6819, 0.7983], ["O", 0.6873, 0.5592, 0.8591], ["O", 0.8148, 0.306, 0.682], ["Al", 0.8259, 0.9786, 0.6592], ["Al", 0.3124, 0.1455, 0.6798], ["O", 0.1885, 0.7362, 0.8247], ["N", 0.7656, 0.6534, 0.7261], ["O", 0.3208, 0.9507, 0.7288], ["Al", 0.438, 0.019, 0.8578], ["O", 0.1088, 0.963, 0.807], ["N", 0.9745, 0.1328, 0.7971], ["B", 0.3162, 0.4654, 0.857], ["O", 0.8451, 0.5416, 0.9231], ["O", 0.3798, 0.2333, 0.6461], ["N", 0.8909, 0.3274, 0.7508], ["O", 0.8224, 0.2373, 0.8115], ["N", 0.3568, 0.6732, 0.9602], ["Al", 0.935, 0.3984, 0.7129], ["O", 0.6522, 0.9255, 0.7994], ["Al", 0.3902, 0.7098, 0.8892], ["Al", 0.6671, 0.5034, 0.9345], ["Al", 0.6475, 0.9258, 0.8846], ["O", 0.0615, 0.4864, 0.9573], ["O", 0.5018, 0.5308, 0.6433], ["Al", 0.7555, 0.7233, 0.761], ["O", 0.2381, 0.2162, 0.91], ["O", 0.3042, 0.8547, 0.7753], ["O", 0.5355, 0.0823, 0.6424], ["Al", 0.4923, 0.6805, 0.6572], ["Al", 0.4044, 0.2267, 0.9028], ["N", 0.4779, 0.6752, 0.6965], ["Al", 0.1974, 0.6592, 0.9454], ["O", 0.2791, 0.2661, 0.696], ["Al", 0.2784, 0.2806, 0.7699], ["N", 0.002, 0.4979, 0.6445], ["O", 0.1132, 0.7457, 0.9614], ["O", 0.5336, 0.5102, 0.9595], ["O", 0.5011, 0.8632, 0.9112], ["Al", 0.2439, 0.5511, 0.7775], ["O", 0.9629, 0.1467, 0.891], ["O", 0.2195, 0.6915, 0.9073], ["O", 0.842, 0.7163, 0.9599], ["O", 0.5549, 0.3999, 0.9041], ["B", 0.3676, 0.8909, 0.7502], ["Al", 0.9918, 0.0452, 0.7639], ["Al", 0.8472, 0.4975, 0.662], ["O", 0.7585, 0.9149, 0.6963], ["O", 0.6942, 0.6691, 0.9159], ["Al", 0.5798, 0.8603, 0.7128], ["Al", 0.1409, 0.222, 0.8811], ["Al", 0.9695, 0.7121, 0.9371], ["O", 0.3735, 0.0226, 0.8217], ["O", 0.8029, 0.0103, 0.853], ["Al", 0.6785, 0.1371, 0.6651], ["N", 0.094, 0.4091, 0.6969], ["O", 0.2586, 0.3581, 0.963], ["Al", 0.7591, 0.607, 0.8243], ["Al", 0.5148, 0.0703, 0.7209], ["O", 0.4619, 0.1776, 0.6997], ["O", 0.8804, 0.5335, 0.7017], ["O", 0.6004, 0.0212, 0.6948], ["O", 0.0779, 0.4964, 0.7951], ["O", 0.5588, 0.4502, 0.6965], ["Al", 0.5936, 0.3738, 0.8653], ["Al", 0.512, 0.8438, 0.948], ["B", 0.351, 0.0986, 0.9458], ["O", 0.076, 0.7969, 0.9076], ["O", 0.9917, 0.4093, 0.9092], ["N", 0.2557, 0.1013, 0.9629], ["O", 0.5185, 0.9942, 0.9635], ["Al", 0.1864, 0.848, 0.7037], ["O", 0.4372, 0.4666, 0.861], ["O", 0.1394, 0.7939, 0.6405], ["O", 0.8662, 0.6651, 0.6482], ["Al", 0.0288, 0.6125, 0.8092], ["O", 0.764, 0.9471, 0.9138], ["Al", 0.2632, 0.5929, 0.7077], ["Al", 0.2176, 0.8843, 0.8029], ["Al", 0.1508, 0.1807, 0.9461], ["B", 0.7534, 0.2801, 0.7492], ["Al", 0.7976, 0.0591, 0.8144], ["Al", 0.6275, 0.1655, 0.9438], ["Al", 0.8925, 0.4721, 0.8928], ["Al", 0.9895, 0.3094, 0.7852], ["O", 0.2913, 0.2319, 0.808], ["O", 0.5705, 0.7541, 0.8715], ["O", 0.0387, 0.2693, 0.9387], ["N", 0.8294, 0.141, 0.6455], ["O", 0.0312, 0.7454, 0.7879], ["O", 0.0507, 0.0775, 0.8547], ["Al", 0.3871, 0.5246, 0.946], ["O", 0.286, 0.6144, 0.7439], ["Al", 0.5236, 0.3971, 0.6596]]}, "structure_after_r2scan": {"lattice_angstrom": [[9.567, 5.524, 0.0], [-9.567, 5.524, 0.0], [0.0, 0.0, 46.388]], "sites_fractional": [["Ga", 0.9979, 0.498, 0.6039], ["Ga", 0.1662, 0.8319, 0.6021], ["Ga", 0.9957, 0.9942, 0.6045], ["Ga", 0.1603, 0.3279, 0.608], ["Ga", 0.3324, 0.6672, 0.6017], ["Ga", 0.3388, 0.1726, 0.607], ["Ga", 0.499, 0.5048, 0.603], ["Ga", 0.6652, 0.8342, 0.6037], ["Ga", 0.5047, 0.0104, 0.6066], ["Ga", 0.6661, 0.3366, 0.6052], ["Ga", 0.8359, 0.666, 0.6073], ["Ga", 0.8296, 0.1621, 0.6054], ["N", 0.1658, 0.6648, 0.5893], ["N", 0.3341, 0.0042, 0.5922], ["N", 0.1663, 0.1642, 0.5934], ["N", 0.3275, 0.495, 0.5912], ["N", 0.5002, 0.8389, 0.591], ["N", 0.5006, 0.3372, 0.5912], ["N", 0.6703, 0.6686, 0.5915], ["N", 0.8326, 0.9979, 0.5904], ["N", 0.6704, 0.1739, 0.5904], ["N", 0.8322, 0.5017, 0.5909], ["N", 0.9977, 0.8309, 0.5905], ["N", 0.9987, 0.3297, 0.5912], ["Ga", 0.166, 0.6659, 0.5479], ["Ga", 0.3344, 0.0015, 0.5495], ["Ga", 0.167, 0.1668, 0.55], ["Ga", 0.3314, 0.498, 0.5489], ["Ga", 0.5006, 0.8354, 0.5489], ["Ga", 0.5004, 0.3334, 0.549], ["Ga", 0.6685, 0.6673, 0.5491], ["Ga", 0.8335, 0.0003, 0.5487], ["Ga", 0.6678, 0.1681, 0.549], ["Ga", 0.8329, 0.5004, 0.5491], ["Ga", 0.9987, 0.8325, 0.5487], ["Ga", 1.0, 0.3325, 0.5494], ["N", 0.0, 0.5, 0.5351], ["N", 0.1667, 0.8333, 0.5351], ["N", 0.0, 0.0, 0.5351], ["N", 0.1667, 0.3333, 0.5351], ["N", 0.3333, 0.6667, 0.5351], ["N", 0.3333, 0.1667, 0.5351], ["N", 0.5, 0.5, 0.5351], ["N", 0.6667, 0.8333, 0.5351], ["N", 0.5, 0.0, 0.5351], ["N", 0.6667, 0.3333, 0.5351], ["N", 0.8333, 0.6667, 0.5351], ["N", 0.8333, 0.1667, 0.5351], ["Ga", 0.0, 0.5, 0.4929], ["Ga", 0.1667, 0.8333, 0.4929], ["Ga", 0.0, 0.0, 0.4929], ["Ga", 0.1667, 0.3333, 0.4929], ["Ga", 0.3333, 0.6667, 0.4929], ["Ga", 0.3333, 0.1667, 0.4929], ["Ga", 0.5, 0.5, 0.4929], ["Ga", 0.6667, 0.8333, 0.4929], ["Ga", 0.5, 0.0, 0.4929], ["Ga", 0.6667, 0.3333, 0.4929], ["Ga", 0.8333, 0.6667, 0.4929], ["Ga", 0.8333, 0.1667, 0.4929], ["N", 0.1667, 0.6667, 0.4791], ["N", 0.3333, 1.0, 0.4791], ["N", 0.1667, 0.1667, 0.4791], ["N", 0.3333, 0.5, 0.4791], ["N", 0.5, 0.8333, 0.4791], ["N", 0.5, 0.3333, 0.4791], ["N", 0.6667, 0.6667, 0.4791], ["N", 0.8333, 1.0, 0.4791], ["N", 0.6667, 0.1667, 0.4791], ["N", 0.8333, 0.5, 0.4791], ["N", 0.0, 0.8333, 0.4791], ["N", 1.0, 0.3333, 0.4791], ["Ga", 0.1667, 0.6667, 0.4369], ["Ga", 0.3333, 1.0, 0.4369], ["Ga", 0.1667, 0.1667, 0.4369], ["Ga", 0.3333, 0.5, 0.4369], ["Ga", 0.5, 0.8333, 0.4369], ["Ga", 0.5, 0.3333, 0.4369], ["Ga", 0.6667, 0.6667, 0.4369], ["Ga", 0.8333, 1.0, 0.4369], ["Ga", 0.6667, 0.1667, 0.4369], ["Ga", 0.8333, 0.5, 0.4369], ["Ga", 0.0, 0.8333, 0.4369], ["Ga", 1.0, 0.3333, 0.4369], ["N", 0.0, 0.5, 0.4231], ["N", 0.1667, 0.8333, 0.4231], ["N", 0.0, 0.0, 0.4231], ["N", 0.1667, 0.3333, 0.4231], ["N", 0.3333, 0.6667, 0.4231], ["N", 0.3333, 0.1667, 0.4231], ["N", 0.5, 0.5, 0.4231], ["N", 0.6667, 0.8333, 0.4231], ["N", 0.5, 0.0, 0.4231], ["N", 0.6667, 0.3333, 0.4231], ["N", 0.8333, 0.6667, 0.4231], ["N", 0.8333, 0.1667, 0.4231], ["Ga", 0.0, 0.5, 0.3809], ["Ga", 0.1667, 0.8333, 0.3809], ["Ga", 0.0, 0.0, 0.3809], ["Ga", 0.1667, 0.3333, 0.3809], ["Ga", 0.3333, 0.6667, 0.3809], ["Ga", 0.3333, 0.1667, 0.3809], ["Ga", 0.5, 0.5, 0.3809], ["Ga", 0.6667, 0.8333, 0.3809], ["Ga", 0.5, 0.0, 0.3809], ["Ga", 0.6667, 0.3333, 0.3809], ["Ga", 0.8333, 0.6667, 0.3809], ["Ga", 0.8333, 0.1667, 0.3809], ["N", 0.1667, 0.6667, 0.3671], ["N", 0.3333, 1.0, 0.3671], ["N", 0.1667, 0.1667, 0.3671], ["N", 0.3333, 0.5, 0.3671], ["N", 0.5, 0.8333, 0.3671], ["N", 0.5, 0.3333, 0.3671], ["N", 0.6667, 0.6667, 0.3671], ["N", 0.8333, 1.0, 0.3671], ["N", 0.6667, 0.1667, 0.3671], ["N", 0.8333, 0.5, 0.3671], ["N", 0.0, 0.8333, 0.3671], ["N", 1.0, 0.3333, 0.3671], ["H", 0.3333, 1.0, 0.3451], ["H", 0.1667, 0.1667, 0.3451], ["H", 0.3333, 0.5, 0.3451], ["H", 0.5, 0.8333, 0.3451], ["H", 0.6667, 0.6667, 0.3451], ["H", 0.6667, 0.1667, 0.3451], ["H", 0.8333, 0.5, 0.3451], ["H", 0.0, 0.8333, 0.3451], ["H", 1.0, 0.3333, 0.3451], ["Ga", 0.0052, 0.4962, 0.999], ["Ga", 0.1617, 0.8281, 0.9995], ["Ga", 0.9929, 0.0021, 0.9946], ["Ga", 0.1786, 0.3392, 0.0005], ["Ga", 0.3387, 0.6678, 0.0016], ["Ga", 0.3228, 0.1586, 0.0009], ["Ga", 0.5054, 0.4969, 0.9999], ["Ga", 0.6656, 0.8314, 0.0025], ["Ga", 0.5019, 0.0002, 0.0033], ["Ga", 0.6652, 0.3339, 0.9986], ["Ga", 0.8366, 0.6749, 1.0], ["Ga", 0.8272, 0.1624, 0.9984], ["N", 0.167, 0.6631, 0.014], ["N", 0.33, 0.993, 0.0141], ["N", 0.1591, 0.1648, 0.014], ["N", 0.3421, 0.5037, 0.0149], ["N", 0.5013, 0.8335, 0.0159], ["N", 0.4962, 0.3274, 0.0134], ["N", 0.6685, 0.6647, 0.0145], ["N", 0.8313, 0.0001, 0.0137], ["N", 0.668, 0.1715, 0.0145], ["N", 0.838, 0.5035, 0.011], ["N", 0.0023, 0.8405, 0.0127], ["N", 0.0017, 0.3294, 0.012], ["Ga", 0.1667, 0.6663, 0.0559], ["Ga", 0.3324, 0.9987, 0.0561], ["Ga", 0.1642, 0.1656, 0.0555], ["Ga", 0.3346, 0.5003, 0.0564], ["Ga", 0.5002, 0.8331, 0.0571], ["Ga", 0.4994, 0.3324, 0.0556], ["Ga", 0.6667, 0.6661, 0.0563], ["Ga", 0.8345, 0.0009, 0.0554], ["Ga", 0.6677, 0.168, 0.0561], ["Ga", 0.8342, 0.5006, 0.0549], ["Ga", 0.0008, 0.8359, 0.0551], ["Ga", 0.0001, 0.3322, 0.0551], ["N", 0.0, 0.5, 0.0698], ["N", 0.1667, 0.8333, 0.0698], ["N", 0.0, 0.0, 0.0698], ["N", 0.1667, 0.3333, 0.0698], ["N", 0.3333, 0.6667, 0.0698], ["N", 0.3333, 0.1667, 0.0698], ["N", 0.5, 0.5, 0.0698], ["N", 0.6667, 0.8333, 0.0698], ["N", 0.5, 0.0, 0.0698], ["N", 0.6667, 0.3333, 0.0698], ["N", 0.8333, 0.6667, 0.0698], ["N", 0.8333, 0.1667, 0.0698], ["Ga", 0.0, 0.5, 0.112], ["Ga", 0.1667, 0.8333, 0.112], ["Ga", 0.0, 0.0, 0.112], ["Ga", 0.1667, 0.3333, 0.112], ["Ga", 0.3333, 0.6667, 0.112], ["Ga", 0.3333, 0.1667, 0.112], ["Ga", 0.5, 0.5, 0.112], ["Ga", 0.6667, 0.8333, 0.112], ["Ga", 0.5, 0.0, 0.112], ["Ga", 0.6667, 0.3333, 0.112], ["Ga", 0.8333, 0.6667, 0.112], ["Ga", 0.8333, 0.1667, 0.112], ["N", 0.1667, 0.6667, 0.1258], ["N", 0.3333, 1.0, 0.1258], ["N", 0.1667, 0.1667, 0.1258], ["N", 0.3333, 0.5, 0.1258], ["N", 0.5, 0.8333, 0.1258], ["N", 0.5, 0.3333, 0.1258], ["N", 0.6667, 0.6667, 0.1258], ["N", 0.8333, 1.0, 0.1258], ["N", 0.6667, 0.1667, 0.1258], ["N", 0.8333, 0.5, 0.1258], ["N", 0.0, 0.8333, 0.1258], ["N", 1.0, 0.3333, 0.1258], ["Ga", 0.1667, 0.6667, 0.168], ["Ga", 0.3333, 1.0, 0.168], ["Ga", 0.1667, 0.1667, 0.168], ["Ga", 0.3333, 0.5, 0.168], ["Ga", 0.5, 0.8333, 0.168], ["Ga", 0.5, 0.3333, 0.168], ["Ga", 0.6667, 0.6667, 0.168], ["Ga", 0.8333, 1.0, 0.168], ["Ga", 0.6667, 0.1667, 0.168], ["Ga", 0.8333, 0.5, 0.168], ["Ga", 0.0, 0.8333, 0.168], ["Ga", 1.0, 0.3333, 0.168], ["N", 0.0, 0.5, 0.1818], ["N", 0.1667, 0.8333, 0.1818], ["N", 0.0, 0.0, 0.1818], ["N", 0.1667, 0.3333, 0.1818], ["N", 0.3333, 0.6667, 0.1818], ["N", 0.3333, 0.1667, 0.1818], ["N", 0.5, 0.5, 0.1818], ["N", 0.6667, 0.8333, 0.1818], ["N", 0.5, 0.0, 0.1818], ["N", 0.6667, 0.3333, 0.1818], ["N", 0.8333, 0.6667, 0.1818], ["N", 0.8333, 0.1667, 0.1818], ["Ga", 0.0, 0.5, 0.224], ["Ga", 0.1667, 0.8333, 0.224], ["Ga", 0.0, 0.0, 0.224], ["Ga", 0.1667, 0.3333, 0.224], ["Ga", 0.3333, 0.6667, 0.224], ["Ga", 0.3333, 0.1667, 0.224], ["Ga", 0.5, 0.5, 0.224], ["Ga", 0.6667, 0.8333, 0.224], ["Ga", 0.5, 0.0, 0.224], ["Ga", 0.6667, 0.3333, 0.224], ["Ga", 0.8333, 0.6667, 0.224], ["Ga", 0.8333, 0.1667, 0.224], ["N", 0.1667, 0.6667, 0.2378], ["N", 0.3333, 1.0, 0.2378], ["N", 0.1667, 0.1667, 0.2378], ["N", 0.3333, 0.5, 0.2378], ["N", 0.5, 0.8333, 0.2378], ["N", 0.5, 0.3333, 0.2378], ["N", 0.6667, 0.6667, 0.2378], ["N", 0.8333, 1.0, 0.2378], ["N", 0.6667, 0.1667, 0.2378], ["N", 0.8333, 0.5, 0.2378], ["N", 0.0, 0.8333, 0.2378], ["N", 1.0, 0.3333, 0.2378], ["H", 0.3333, 1.0, 0.2597], ["H", 0.1667, 0.1667, 0.2597], ["H", 0.3333, 0.5, 0.2597], ["H", 0.5, 0.8333, 0.2597], ["H", 0.6667, 0.6667, 0.2597], ["H", 0.6667, 0.1667, 0.2597], ["H", 0.8333, 0.5, 0.2597], ["H", 0.0, 0.8333, 0.2597], ["H", 1.0, 0.3333, 0.2597], ["N", 0.7394, 0.3319, 0.8701], ["N", 0.2065, 0.7078, 0.6927], ["O", 0.4046, 0.5724, 0.9097], ["N", 0.6146, 0.2369, 0.7426], ["N", 0.4413, 0.1156, 0.9265], ["O", 0.8758, 0.7806, 0.8227], ["O", 0.1195, 0.3039, 0.6476], ["O", 0.7848, 0.1558, 0.9595], ["O", 0.189, 0.3435, 0.8558], ["O", 0.6513, 0.8292, 0.6442], ["Al", 0.4035, 0.1962, 0.8264], ["Al", 0.8754, 0.1064, 0.9326], ["O", 0.6034, 0.7448, 0.7487], ["B", 0.1043, 0.7016, 0.8941], ["Al", 0.7504, 0.3347, 0.8291], ["B", 0.871, 0.0216, 0.7103], ["O", 0.5832, 0.3216, 0.8243], ["O", 0.671, 0.3932, 0.6453], ["Al", 0.1696, 0.6609, 0.6559], ["Al", 0.0156, 0.8323, 0.661], ["Al", 0.3235, 0.7176, 0.8327], ["N", 0.963, 0.0147, 0.9533], ["O", 0.9015, 0.8657, 0.7739], ["O", 0.1558, 0.1264, 0.7542], ["O", 0.8479, 0.5129, 0.8209], ["O", 0.6082, 0.0707, 0.8677], ["O", 0.3024, 0.5868, 0.8572], ["O", 0.3799, 0.8401, 0.8613], ["Al", 0.574, 0.6093, 0.8841], ["N", 0.6569, 0.5796, 0.789], ["O", 0.9706, 0.0995, 0.6899], ["Al", 0.5266, 0.8157, 0.7757], ["Al", 0.5808, 0.6076, 0.7155], ["B", 0.8694, 0.6533, 0.7113], ["B", 0.9657, 0.8308, 0.7993], ["Al", 0.1306, 0.2692, 0.6871], ["O", 0.655, 0.329, 0.9588], ["O", 0.7139, 0.1757, 0.9107], ["B", 0.6883, 0.1962, 0.8832], ["Al", 0.972, 0.3278, 0.6599], ["N", 0.4159, 0.1815, 0.8661], ["O", 0.9514, 0.939, 0.644], ["O", 0.8696, 0.0432, 0.7382], ["O", 0.6492, 0.8233, 0.9627], ["O", 0.0205, 0.6078, 0.8743], ["O", 0.3311, 0.6676, 0.642], ["Al", 0.778, 0.8265, 0.9386], ["Al", 0.1011, 0.1153, 0.818], ["O", 0.9866, 0.7768, 0.7005], ["O", 0.1813, 0.3718, 0.7766], ["Al", 0.5214, 0.3203, 0.7248], ["N", 0.4953, 0.908, 0.745], ["N", 0.4563, 0.3862, 0.7557], ["B", 0.5557, 0.4755, 0.7744], ["B", 0.9241, 0.0678, 0.8669], ["B", 0.021, 0.3824, 0.9355], ["O", 0.1821, 0.97, 0.6786], ["O", 0.3816, 0.6828, 0.7988], ["O", 0.683, 0.5609, 0.8596], ["O", 0.81, 0.3048, 0.6821], ["Al", 0.823, 0.9769, 0.6598], ["Al", 0.3092, 0.1425, 0.6798], ["O", 0.1779, 0.7348, 0.8249], ["N", 0.76, 0.6528, 0.7265], ["O", 0.3158, 0.9509, 0.7286], ["Al", 0.4289, 0.017, 0.8579], ["O", 0.1005, 0.9614, 0.8071], ["N", 0.9665, 0.1322, 0.7977], ["B", 0.3124, 0.4653, 0.8577], ["O", 0.8398, 0.5401, 0.9232], ["O", 0.3772, 0.2316, 0.6461], ["N", 0.8843, 0.327, 0.7511], ["O", 0.8148, 0.2375, 0.8121], ["N", 0.3551, 0.6719, 0.9604], ["Al", 0.9289, 0.3971, 0.7132], ["O", 0.6452, 0.9262, 0.8004], ["Al", 0.3865, 0.7105, 0.8893], ["Al", 0.6636, 0.5058, 0.9339], ["Al", 0.6438, 0.9289, 0.8853], ["O", 0.059, 0.486, 0.9575], ["O", 0.4987, 0.5299, 0.6436], ["Al", 0.7477, 0.723, 0.7611], ["O", 0.2354, 0.2138, 0.9105], ["O", 0.2917, 0.8527, 0.775], ["O", 0.5321, 0.0776, 0.6428], ["Al", 0.489, 0.68, 0.6578], ["Al", 0.4011, 0.2233, 0.9032], ["N", 0.4721, 0.6727, 0.697], ["Al", 0.1955, 0.6582, 0.9455], ["O", 0.2746, 0.2624, 0.6958], ["Al", 0.2712, 0.2806, 0.7704], ["N", 0.9984, 0.4962, 0.6447], ["O", 0.1108, 0.7447, 0.9614], ["O", 0.5332, 0.5116, 0.9595], ["O", 0.4969, 0.8626, 0.9116], ["Al", 0.2362, 0.5503, 0.7781], ["O", 0.9618, 0.144, 0.8922], ["O", 0.2151, 0.6865, 0.9075], ["O", 0.8395, 0.7158, 0.9599], ["O", 0.5498, 0.3972, 0.9045], ["B", 0.3598, 0.8901, 0.7505], ["Al", 0.983, 0.0454, 0.7643], ["Al", 0.8426, 0.4951, 0.6624], ["O", 0.7542, 0.9115, 0.6967], ["O", 0.6913, 0.6703, 0.9157], ["Al", 0.5754, 0.857, 0.7145], ["Al", 0.1389, 0.2179, 0.8814], ["Al", 0.966, 0.7096, 0.9372], ["O", 0.3654, 0.0205, 0.8217], ["O", 0.7989, 0.0147, 0.854], ["Al", 0.6741, 0.1342, 0.6659], ["N", 0.0871, 0.4047, 0.6971], ["O", 0.2592, 0.3571, 0.9631], ["Al", 0.7515, 0.6076, 0.8246], ["Al", 0.5102, 0.0683, 0.7214], ["O", 0.46, 0.177, 0.6995], ["O", 0.8732, 0.5314, 0.702], ["O", 0.5982, 0.0196, 0.6958], ["O", 0.0696, 0.4958, 0.7953], ["O", 0.5539, 0.4484, 0.6968], ["Al", 0.5842, 0.3748, 0.8653], ["Al", 0.5101, 0.8425, 0.9482], ["B", 0.3458, 0.0927, 0.946], ["O", 0.0714, 0.7919, 0.9074], ["O", 0.9797, 0.4012, 0.9101], ["N", 0.2521, 0.0967, 0.9635], ["O", 0.5176, 0.9926, 0.9638], ["Al", 0.1808, 0.8461, 0.7039], ["O", 0.4341, 0.4671, 0.8614], ["O", 0.1352, 0.7914, 0.6406], ["O", 0.863, 0.6631, 0.6483], ["Al", 0.0191, 0.6111, 0.8091], ["O", 0.7604, 0.9463, 0.9141], ["Al", 0.2568, 0.5904, 0.7081], ["Al", 0.2086, 0.8831, 0.8031], ["Al", 0.1495, 0.1792, 0.9463], ["B", 0.7461, 0.2783, 0.7498], ["Al", 0.7905, 0.0606, 0.8153], ["Al", 0.6243, 0.1625, 0.9437], ["Al", 0.8851, 0.4672, 0.893], ["Al", 0.9821, 0.3088, 0.7858], ["O", 0.2833, 0.2303, 0.8084], ["O", 0.5665, 0.7577, 0.8716], ["O", 0.0373, 0.2685, 0.9397], ["N", 0.8259, 0.1393, 0.646], ["O", 0.02, 0.743, 0.7878], ["O", 0.0455, 0.0763, 0.855], ["Al", 0.3854, 0.5233, 0.9459], ["O", 0.2777, 0.6096, 0.7443], ["Al", 0.5199, 0.3956, 0.66]]}, "definitions": "The barrier for holes is the channel's valence edge less the insulator's, and that for electrons is the insulator's conduction edge less the channel's. By our own rule, the glass's valence edge passes over one filled level for every 20 anions, which in oxides usually puts it 0.2 to 0.7 eV under the highest, and with nitrogen can put it further. Its conduction edge passes over up to as many empty levels that are spread over fewer than ten atoms.", "run_times": ["r²SCAN and HSE06 on the channel's crystal (4 atoms): 11 s on 16 vCPUs (Intel Xeon).", "melt, quench and vibrations of the glass with PET-MAD, 6 runs (130 atoms): 2,277 to 3,212 s each on 4 vCPUs (AMD EPYC).", "r²SCAN relaxation of the glass in the DFT code, 6 runs (130 atoms): 185 to 742 s each on 16 vCPUs (Intel Xeon).", "levels of the glass in the DFT code, once with HSE06 and twice with dielectric-dependent PBE0, 6 runs (130 atoms): 253 to 507 s each on 16 vCPUs (Intel Xeon).", "melt and quench of the insulator on the channel with PET-MAD, 10 runs (318 atoms): 1,314 to 1,953 s each on 16 vCPUs (AMD EPYC, Intel Xeon).", "r²SCAN relaxation of the stack in the DFT code, 10 runs (408 atoms): 375 to 2,450 s each on 16 vCPUs (Intel Xeon)."]}